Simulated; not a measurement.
{"formula": "Ba3Er2O5F2", "space_group": "I4/mmm", "property": "effective masses", "method": {"name": "r²SCAN without spin–orbit coupling or phonons, as the bare bands' conductivity masses, averaged over each edge's carriers at 300 K", "program": "Our DFT code and BoltzTraP2 26.3.1", "known_error": "We have no test with 4f electrons in the core, and in our tests against HSE06 with spin–orbit coupling, r²SCAN's mean masses were 8% off for the electrons of 12 semiconductors and 13% off for the holes of nine, which were mostly too light."}, "notes": ["A carrier's mass is the harmonic mean over directions.", "The distance to the next band is the least at one k-point, among the states within 0.1 eV of the edge.", "Real 4f levels, which are left out, can lie within the gap, and then take the place of a band edge.", "Values are capped at 50 mₑ. A heavier mass is only rough, and the interpolation's noise can make it far too light.", "Coordinates of k are in the reciprocal axes of the conventional cell.", "The remaining notes are on the crystal's structure and ground state.", "Er is calculated as trivalent, with its 4f electrons held in the core, so their moment and levels are left out. Its PAW file is pslibrary's, regenerated with an added f projector that was set by agreement with VASP.", "The gap in r²SCAN is usually too narrow, but the 4f levels that are left out, above all Pr's and Tb's, can really lie inside a wide gap, and make the real one narrower still."], "values": {"electron_mass_mₑ": 0.55, "electron_masses_by_direction_mₑ": {"in the ab plane": 0.52, "along c": 0.62}, "electron_density_of_states_mass_mₑ": 0.54, "effective_density_of_conduction_states_at_300_K_per_cm3": 9.8e+18, "conduction_bottom_at": "Γ", "distance_to_the_next_conduction_band_eV": 0.1, "hole_mass_mₑ": 1.3, "hole_masses_by_direction_mₑ": {"in the ab plane": 0.88, "along c": "over 50"}, "hole_density_of_states_mass_mₑ": 4.5, "effective_density_of_valence_states_at_300_K_per_cm3": 2.4e+20, "valence_top_at": "zone-boundary point k = (0, 0, 1)", "distance_to_the_next_valence_band_eV": 0.0}, "structure": {"cell": {"a": 4.359, "c": 22.367}, "sites": [["Ba", "2a", 0, 0, 0], ["Ba", "4e", 0, 0, 0.1763], ["Er", "4e", 0, 0, 0.405], ["O", "2b", 0, 0, 0.5], ["O", "8g", 0, 0.5, 0.1065], ["F", "4e", 0, 0, 0.2961]], "relaxed_in": "r²SCAN", "starting_structure": "a calculated one from the Alexandria database"}, "ground_state": {"method": "r²SCAN", "program": "our DFT code", "energy_above_hull_meV_per_atom": 8, "magnetic_order_without_4f_moments": "none"}, "notes_on_the_results": {"notes": ["The valence band comes within 0.02 eV of its top at Γ too.", "Holes, whose edge lies at the zone-boundary point k = (0, 0, 1): 0.88 mₑ in the ab plane and 230 along c, with a harmonic mean of 1.32. Their band comes within 0.02 eV of that edge at Γ, where the gap counts as direct. Their density-of-states mass, with all bands and valleys, is 4.51 mₑ. Two bands meet at the edge, to within 5 meV."]}, "run_times": {"this_property": ["Our DFT code, r²SCAN single point with band energies, 2 runs (12 atoms, 49 k-points): 7 s (bands at 1 k-point) and 11 s (bands at 35 k-points) on 4 vCPUs (Intel Xeon).", "Our DFT code, r²SCAN single point with band energies, 5 runs (12 atoms, 49 k-points): from 9 s (bands at 149 k-points) to 14 s (bands at 320 k-points) on 16 vCPUs (Intel Xeon), summing to 56 s.", "BoltzTraP2, band interpolation and Boltzmann transport (12 atoms, 7 bands, 506 irreducible k-points): 23 s on 4 vCPUs (AMD EPYC).", "Together these used 18 vCPU-minutes."]}}